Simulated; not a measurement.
{"step": "SiH3Cl* → SiH2Cl* + H*", "covered_by": "PF3*, 5 in the cell, or 4.3 a nm²", "face": "CoSi(100)", "about": "Part of a network of reactions for the thermal atomic layer deposition of CoSi on itself. The slab was cut from the crystal at rev-vdW-DF2's lattice (a = 4.419 Å), and is 7.5 Å thick, with its lowest 50% of atoms held and Co and Si outermost. In rev-vdW-DF2 it had the lowest surface energy, by only 1 to 3%, of 29 endings of 6 low-index faces that aren't polar, each in its smallest cell, at chemical potentials midway between those of the film's equilibria with its two neighbouring solids. In rev-vdW-DF2's tests of this slab with Cl, CO and an adatom, a finer k-mesh than the energies' moved an energy of adsorption by up to 0.008 eV (0.5%), a wider cell (where the site was the same) by 0.005 eV (0.3%), and more held layers by 0.01 eV (0.7%), where the percentages are of those energies' mean size. The clean slab has no moment in rev-vdW-DF2, but r²SCAN+rVV10 has a magnetic state that is 20 meV an atom lower, which isn't used.", "method": "Plane-wave PAW DFT in our DFT code. rev-vdW-DF2 made the structures and vibrations, from starts that learned potentials proposed, and r²SCAN+rVV10, optB88-vdW and RPBE are single points on those structures. optB88-vdW is close kin to rev-vdW-DF2, so their agreement shows little. RPBE has no dispersion, so it binds large fragments too weakly, to the slab and to each other. A star marks what is adsorbed. Energies are electronic, with no zero-point energy unless they say so. PET-MAD ran with D3 dispersion. The slab is Co48Si48, with its lowest 48 atoms held, in a cell of 1.17 nm² by 25 Å, with a dipole correction. Its k-mesh is 2×2 shifted for structures and 3×3 for energies, which are extrapolated from a Gaussian smearing of 0.2 eV. Each energy had a search for lower electronic states. rev-vdW-DF2's also tested for a magnet, and the other methods have spin only where it found one. In a bond or a structure the slab's atoms are marked (s) and the layer's (l), and z is from the slab's highest atom under the layer alone. Atoms count as bonded within 1.22 times the sum of their covalent radii plus 0.1 Å, and hollows of different stacking aren't told apart. Wavenumbers are with the slab held still, so by the reduced mass the stretch of a bond to one of its atoms is too low, by up to about half where that atom is much the lighter. The layer is held still too, so the stretch of a heavy atom's bond to one of its light atoms can be several times too low. The layer's copies are spectators, and whatever the equation names is added to them. Every structure has that same count, which stay whole on the slab but are arranged anew, and its energy is taken against the layer alone, as its own search arranged it, which needn't be the lowest way. What is added can squeeze the spectators into the rest of a small cell, which can cost more than on a wide face at this coverage. Only a metal atom that is added, bare or in a complex, may bond to spectators, and not if one of its ligands is their like. Any other bond to one counts as another species, and so as another step. Whether such a layer would form, or last at a process's temperature, isn't tested here. Each reactant and product is at its lowest found, in a cell of its own with the whole layer. But SiH3Cl* was sought by landing the free molecule, so a lower form may lie behind a barrier. A path may pass through such a form, and the values still count from the given one.", "the_layer_alone_in_rev-vdW-DF2": {"copies_by_their_bonds": {"P to 1 Co": 5}}, "search": "The learned potential PET-MAD began 18 scans and 40 guesses with the bonds half made, tried tops in 64 further arrangements of the spectators, and refined the lowest. DFT tried 2 of its lowest paths, and a lower one may exist. Moves between sites, of the spectators too, are taken to be faster than the step.", "known_errors": ["Against 15 barriers of small molecules on Ru, Rh, Ir and NiAl, derived from measurements (three are those of functionals that match molecular beams, one of them RPBE), the mean absolute error was 0.41 eV (46% of the mean size) in rev-vdW-DF2, 0.50 (55%) in r²SCAN+rVV10, 0.35 (39%) in optB88-vdW and 0.16 (18%) in RPBE. On average rev-vdW-DF2 put the 7 from the gas 0.56 eV (77%) too low, the 5 splittings on the surface 0.29 eV (31%) too low and the 3 recombinations 0.28 eV (22%) too high. In rev-vdW-DF2, 29 differences between them of over 0.2 eV (0.87 on average) were 58% off, and 86% had the right sign. So rev-vdW-DF2 missed our pass mark (0.2 eV and 25%, with differences under 50% off and 85% right in sign). RPBE met it. Trends between faces are barely tested. No measured case had a halogen, a precursor or a large ligand, or was on Mo or a silicide.", "That check is of clean faces. Among spectators only two values were checked, water's binding among O on Ru and CO's barrier to burning among O on Rh (with 0.44 of a layer, against the measured 0.5), and the mean absolute error was 0.18 eV (20% of the mean size) in rev-vdW-DF2, 0.33 (37%) in r²SCAN+rVV10, 0.18 (21%) in optB88-vdW and 0.27 (30%) in RPBE. These are too few for a pass.", "A lower arrangement may exist. A fragment that is no step's reactant has seldom had such a start.", "Of 161 random states and tops on covered faces, a search twice as long from another seed found one lower by over 0.1 eV for 29 (18%), by 1.12 eV at most, and only a higher one for 25. It found one for 1 of the 2 that had none.", "In 14 random cases with no spin in the narrower cells, VASP's r²SCAN+rVV10 gave the saddles' heights over their two ends within 0.008 eV of this program's on average (1.0% of their mean size), and 0.04 eV at worst."], "outcome": "The top is a saddle that was converged on DFT's forces, with a negative curvature along its mode. DFT relaxations from its two sides gave the structures before and after it. Those could stop at 0.05 eV/Å, so either may be a shelf and no true minimum.", "top_above_the_reactants_eV": {"covered": {"rev-vdW-DF2": 0.11, "r²SCAN+rVV10": 0.09, "optB88-vdW": 0.15, "RPBE": 0.2, "range": "0.11 eV, 80% of their mean size (0.06 eV without RPBE)"}, "clean": {"rev-vdW-DF2": 0.35, "r²SCAN+rVV10": 0.38, "optB88-vdW": 0.37, "RPBE": 0.35}}, "top_above_the_free_molecule_eV": {"covered": {"rev-vdW-DF2": -0.98, "r²SCAN+rVV10": -1.23, "optB88-vdW": -0.95, "RPBE": 0.2, "range": "1.43 eV, 170% of their mean size (0.28 eV without RPBE)", "signs": "differ, but only by RPBE's"}, "clean": {"rev-vdW-DF2": -1.22, "r²SCAN+rVV10": -1.4, "optB88-vdW": -1.12, "RPBE": -0.39}}, "top_above_the_products_eV": {"covered": {"rev-vdW-DF2": 0.13, "r²SCAN+rVV10": 0.12, "optB88-vdW": 0.21, "RPBE": 0.1, "range": "0.11 eV, 79% of their mean size (0.09 eV without RPBE)"}, "clean": {"rev-vdW-DF2": 0.52, "r²SCAN+rVV10": 0.63, "optB88-vdW": 0.41, "RPBE": 0.43}}, "reaction_energy_eV": {"covered": {"rev-vdW-DF2": -0.02, "r²SCAN+rVV10": -0.03, "optB88-vdW": -0.07, "RPBE": 0.11, "range": "0.18 eV, of values near zero (0.05 eV without RPBE)", "signs": "differ, but only by RPBE's"}, "clean": {"rev-vdW-DF2": -0.18, "r²SCAN+rVV10": -0.25, "optB88-vdW": -0.03, "RPBE": -0.08}}, "rise_of_the_top_from_the_clean_face_eV": {"rev-vdW-DF2": 0.25, "r²SCAN+rVV10": 0.17, "optB88-vdW": 0.17, "RPBE": 0.59, "range": "0.42 eV, 142% of their mean size (0.08 eV without RPBE)", "signs": "agree"}, "entrance": {"about": "A rough estimate of what it costs to get through the layer. PET-MAD pressed the molecule through the layer onto the slab and lifted it off in several ways, and DFT relaxed only the highest point of the lowest one or two, with the height of its centre held and springs that keep its bonds from stretching far, which can raise it. A point whose layer then moved by over 0.8 Å is passed over, so the easiest way in may be lower. It lay 1.9 Å from the slab. That is no saddle, it includes any rearranging of the layer, and the factor has no entropy. In rev-vdW-DF2 it takes 1.0 eV/Å to hold it there, so it's on a steep slope, and the top lies elsewhere. The layer moved by up to 0.5 Å in that relaxation, so a point further in may lie higher.", "above_the_free_molecule_eV": {"r²SCAN+rVV10": 0.01, "optB88-vdW": 0.29, "RPBE": 1.63, "signs": "too near zero to tell"}, "°C": [200, 300, 400], "log10_Boltzmann_factor": {"rev-vdW-DF2": [-2.7, -2.2, -1.9], "r²SCAN+rVV10": [-0.1, -0.1, -0.1], "optB88-vdW": [-3.1, -2.5, -2.2], "RPBE": [-17.3, -14.3, -12.2], "range": [17.2, 14.2, 12.1], "range_without_RPBE": [3.0, 2.4, 2.1]}}, "rates": {"about": "By transition-state theory, at kT/h over the highest in free energy of the top and the two sides, with no tunnelling, diffusion or count of equivalent paths. Where two fragments meet, a constant is per site, and is to be multiplied by both coverages. The adsorbate's atoms vibrate harmonically on a rigid slab, with imaginary modes and those under 50 cm⁻¹ raised to that, which understates the entropy of what is loosely bound. They leave out the layer's own vibrations and the entropy of its arrangements.", "°C": [200, 300, 400], "forward": {"rev-vdW-DF2_zero_point_change_to_the_top_eV": -0.05, "rev-vdW-DF2_prefactor_over_the_top_at_300_°C_per_s": "3.7e+12", "log10_rate_constant_per_s": {"rev-vdW-DF2": [11.9, 12.0, 12.2], "r²SCAN+rVV10": [12.1, 12.2, 12.3], "optB88-vdW": [11.5, 11.7, 11.9], "RPBE": [10.9, 11.2, 11.5], "range": [1.2, 1.0, 0.8], "range_without_RPBE": [0.6, 0.5, 0.4]}}, "backward": {"rev-vdW-DF2_zero_point_change_to_the_top_eV": -0.02, "rev-vdW-DF2_prefactor_over_the_top_at_300_°C_per_s": "5.3e+12", "log10_rate_constant_per_s": {"rev-vdW-DF2": [11.5, 11.7, 11.9], "r²SCAN+rVV10": [11.6, 11.8, 12.0], "optB88-vdW": [10.6, 11.0, 11.3], "RPBE": [11.9, 12.1, 12.2], "range": [1.3, 1.1, 0.9], "range_without_RPBE": [1.0, 0.8, 0.7]}}, "from_the_gas": {"about": "Of an ideal gas that is trapped at every collision, and then either leaves or takes this step, on 15 sites a nm². It assumes a free way to where the path begins, which may be a ready hole in the layer, so the real chance may be orders of magnitude lower, as by the entrance's factor.", "collisions_per_site_and_s_at_10_Pa": [9900.0, 9000.0, 8300.0], "log10_chance_per_collision_if_the_way_in_is_free": {"rev-vdW-DF2": [0.0, 0.0, 0.0], "r²SCAN+rVV10": [0.0, 0.0, 0.0], "optB88-vdW": [0.0, 0.0, 0.0], "RPBE": [-6.0, -5.5, -5.1], "range": [6.0, 5.5, 5.1], "range_without_RPBE": [0.0, 0.0, 0.0]}}}, "in_rev-vdW-DF2": {"apart": {"SiH3Cl*": "Si to 1 Co; H to 1 Co", "H*": "H to 1 Co", "SiH2Cl*": "Si to 1 Co"}, "along_the_path": {"before": {"eV_against_the_top_on_the_structures_mesh": -0.04, "parting_Si1–H4_Å": 1.82, "bonded": "Si to 1 Co; H to 1 Co"}, "top": {"eV_against_the_top_on_the_structures_mesh": 0.0, "parting_Si1–H4_Å": 2.18, "bonded": "Si to 1 Co; H to 1 Co"}, "after": {"eV_against_the_top_on_the_structures_mesh": -0.03, "parting_Si1–H4_Å": 2.49, "bonded": "Si to 1 Co; H to 2 Co"}}, "at_the_top": {"bonds_to_the_slab_Å": {"Si1–Co(s)": [2.27], "H4–Co(s)": [1.53]}, "own_bonds_Å": {"Si1–H2": 1.49, "Si1–H3": 1.5, "Si1–Cl5": 2.09}, "bader_charge_e": 0.0, "bader_charges_e": {"Si1": 2.13, "H2": -0.62, "H3": -0.63, "H4": -0.16, "Cl5": -0.72}, "work_function_eV": {"the_layer_alone": 5.52, "with_it": 5.67}, "wavenumbers_cm-1": "356i 62 103 120 173 277 381 491 532 696 794 937 1790 2080 2192", "to_the_nearest_spectators_Å": ["H2–F(l) 2.53", "H3–F(l) 2.76", "Cl5–F(l) 3.02"], "structure_Å": "Si1 0.00 0.00 2.18; H2 0.73 1.19 2.68; H3 -1.44 0.20 2.58; H4 1.64 -0.26 0.76; Cl5 0.65 -1.58 3.39; Co(s) 0.35 -0.34 -0.05; F(l) 2.18 3.26 2.89; F(l) -4.17 -0.18 2.57; F(l) -2.25 -2.25 2.86"}}, "doubts": ["Some of these results are doubtful; see the notes after them."], "notes_on_the_results": {"doubts": ["On PET-MAD 6 of 56 starts of SiH3Cl* broke up, so it may split where it reaches the slab, as most of those starts put it in a ready hole in the layer. Its state is only the lowest that stayed whole.", "On PET-MAD 18 of 40 starts of SiH3Cl* on the clean face broke up, so it may split as it lands. Its state is only the lowest that stayed whole."]}, "run_times": ["a search for a fragment's layers with the learned potential PET-MAD (132 atoms): 3,594 s on 16 vCPUs (AMD EPYC).", "anneals by molecular dynamics, and relaxations with a learned potential, and not DFT (116 atoms): 90 s on one shared H100.", "relaxations with a learned potential, and not DFT (116 atoms): 2 s on one shared H100.", "rev-vdW-DF2 relaxation of a slab in our DFT code, 4 runs (116 atoms): 132 to 266 s each on 16 vCPUs (AMD EPYC).", "rev-vdW-DF2 single point on a slab in our DFT code, with a search for lower electronic states, 3 runs (116 to 121 atoms): 25 to 815 s each on 16 vCPUs (AMD EPYC, Intel Xeon).", "a search for a fragment's poses with the learned potential PET-MAD (101 atoms): 485 s on 16 vCPUs (AMD EPYC).", "a search for a step's saddles with the learned potential PET-MAD, 2 runs (101 to 121 atoms): 1,525 to 1,684 s each on 16 vCPUs (AMD EPYC, Intel Xeon).", "a search for a fragment's poses among spectators with the learned potential PET-MAD (121 atoms): 1,042 s on 16 vCPUs (AMD EPYC).", "rev-vdW-DF2 search for a saddle and its ends in our DFT code, with the learned potential PET-MAD choosing the steps (121 atoms): 566 s on 16 vCPUs (AMD EPYC).", "r²SCAN+rVV10 single point on a slab in our DFT code, with a search for lower electronic states, 2 runs (116 to 121 atoms): 157 to 342 s each on 16 vCPUs (AMD EPYC, Intel Xeon).", "optB88-vdW single point on a slab in our DFT code, with a search for lower electronic states, 2 runs (116 to 121 atoms): 64 to 99 s each on 16 vCPUs (AMD EPYC).", "RPBE single point on a slab in our DFT code, with a search for lower electronic states, 2 runs (116 to 121 atoms): 47 to 48 s each on 16 vCPUs (AMD EPYC).", "rev-vdW-DF2 force constants of an adsorbate by finite differences in our DFT code (121 atoms): 404 s on 16 vCPUs (AMD EPYC)."]}